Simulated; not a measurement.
{"formula": "Sr5Cr3O12F", "space_group": "P2_1", "property": "effective masses", "method": {"name": "r²SCAN+U without spin–orbit coupling or phonons, as the bare bands' conductivity masses, averaged over each edge's carriers at 300 K", "program": "The DFT code and BoltzTraP2 26.3.1"}, "notes": ["A carrier's mass is the harmonic mean over directions.", "The distance to the next band is the least at one k-point, among the states within 0.1 eV of the edge.", "A density-of-states mass is that of one band with both spins which would hold as many carriers.", "The moments are held in their order, which a real crystal may have lost at 300 K. Another order, even of nearly the same energy, can halve or double a heavy mass.", "Values are capped at 50 mₑ. A heavier mass is only rough, and the interpolation's noise can make it far too light.", "These masses can depend strongly on the U, and with the same U two codes differed by a quarter in one of our tests. Real carriers in such a crystal may hop as small polarons, which are left out.", "Coordinates of k are in the reciprocal axes of the conventional cell.", "The remaining notes are on the crystal's structure and ground state.", "r²SCAN+U can choose the wrong magnetic order, or give one to a crystal that really has none.", "With a U, an order of the d orbitals can distort a crystal far more than it really does."], "caution": "Some of these results are doubtful; see the notes after them.", "values": {"electron_mass_mₑ": 7.9, "electron_masses_by_direction_mₑ": {"at 20° from a": 6.8, "at 20° from the normal to the ab plane": 7.8, "along b": 9.6}, "electron_density_of_states_mass_mₑ": 4.2, "effective_density_of_conduction_states_at_300_K_per_cm3": 2.2e+20, "conduction_bottom_at": "Γ", "distance_to_the_next_conduction_band_of_its_spin_eV": 0.0, "distance_to_the_conduction_bottom_of_the_other_spin_eV": 0.88, "hole_mass_mₑ": 37, "hole_masses_by_direction_mₑ": {"at 30° from the normal to the bc plane": 17, "along b": "over 50", "at 30° from c": "over 50"}, "hole_density_of_states_mass_mₑ": 15, "effective_density_of_valence_states_at_300_K_per_cm3": 1.5e+21, "valence_top_at": "zone-boundary point k = (0.5, 0, 0)", "distance_to_the_next_valence_band_of_its_spin_eV": 0.0, "distance_to_the_valence_top_of_the_other_spin_eV": 2.37}, "structure": {"cell": {"a": 9.952, "b": 7.437, "c": 9.953, "beta": 119.99}, "sites": [["Sr", "2a", 0.0095, 0, 0.2598], ["Sr", "2a", 0.2407, 0.9968, 0.75], ["Sr", "2a", 0.2495, 0.4976, 0.5096], ["Sr", "2a", 0.3331, 0.749, 0.1686], ["Sr", "2a", 0.3337, 0.249, 0.1654], ["Cr", "2a", 0.0304, 0.5003, 0.1309], ["Cr", "2a", 0.3689, 0.4964, 0.8992], ["Cr", "2a", 0.3996, 0.9969, 0.5305], ["O", "2a", 0.0891, 0.3171, 0.2475], ["O", "2a", 0.0942, 0.6829, 0.2478], ["O", "2a", 0.1282, 0.5014, 0.0312], ["O", "2a", 0.1662, 0.9958, 0.9793], ["O", "2a", 0.2507, 0.6781, 0.8366], ["O", "2a", 0.2535, 0.3128, 0.8497], ["O", "2a", 0.3131, 0.0011, 0.3339], ["O", "2a", 0.34, 0.1792, 0.5887], ["O", "2a", 0.3483, 0.8134, 0.5947], ["O", "2a", 0.403, 0.4974, 0.3722], ["O", "2a", 0.4685, 0.5004, 0.0966], ["O", "2a", 0.4796, 0.4977, 0.8133], ["F", "2a", 0.0004, 0.9926, 0.5002]], "relaxed_in": "r²SCAN+U (U = 1 eV on Cr)", "starting_structure": "a calculated one from the Materials Project"}, "ground_state": {"method": "r²SCAN+U", "program": "dft", "energy_above_hull_meV_per_atom": 0, "magnetic_order": "ferromagnetic", "kind_of_order_is_decided_in_this_method": false}, "notes_on_the_results": {"notes": ["The valence band comes within 0.02 eV of its top at Γ too.", "Holes, whose edge lies at the zone-boundary point k = (0.5, 0, 0): 16.6 mₑ at 30° from the normal to the bc plane, 85 along b and 100 at 30° from c, with a harmonic mean of 36.7. Their band comes within 0.02 eV of that edge at Γ, where the gap counts as direct. Their density-of-states mass, that of one band with both spins which would hold as many carriers as all their valleys do, is 15.4 mₑ. At the edge's own wavevector, the next band of its spin lies 0.02 eV lower. Among the states within 0.1 eV of the edge, that vertical distance falls to zero. The other spin's edge lies about 2.37 eV lower.", "The gap of these bands, 0.54 eV, is well under HSE06's, 2.29, but HSE06 can overstate the gaps of such compounds, so either may be the nearer.", "The real crystal may be a metal, without these band edges.", "The remaining notes are on the crystal's structure and ground state.", "The crystal's structure is within 0.1 Å of space group P6_3.", "The crystal's relaxation began in space group P6_3/m with 42 atoms in the primitive cell, and didn't keep that symmetry.", "The magnetic order is undecided, since the lowest states are too close to rank with confidence.", "The gap depends on the order: in r²SCAN+U and on the same k-points, another state, with opposed spins and no net moment, has a gap that is 0.07 eV wider.", "In our tests on oxides of tetravalent or pentavalent Cr, so narrow a gap in r²SCAN with a U was typically a quarter of HSE06's. So it may be several times too narrow, though the only one that we could set against measurement was too wide."], "on_the_method": {"known_error": "We have no test on magnets or on bands as narrow as its electrons' and holes', whose masses depend strongly on the functional and the U, and whose real carriers often hop as small polarons."}}, "run_times": {"this_property": ["r²SCAN+U single point with band energies, 6 runs (42 atoms, 72 k-points, spin-polarised): from 2.2 min (bands at 1 k-point) to 12 min (bands at 320 k-points) on 16 vCPUs (AMD EPYC), summing to 47 min.", "BoltzTraP2, band interpolation and Boltzmann transport (42 atoms, 12 bands, 294 irreducible k-points): 5 s on 4 vCPUs (AMD EPYC).", "Together these used 13 vCPU-hours."]}}